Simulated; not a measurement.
{"formula": "HgSe", "space_group": "F-43m", "property": "surface energy and work function", "of": {"face": "(1 1 0)", "termination": "HgSe, with HgSe at 2.17 Å beneath it as cut"}, "method": {"name": "r²SCAN+rVV10 on a slab", "program": "dft", "known_error": "In our r²SCAN tests, work functions were 0.2 eV too low on average and up to 0.7 (37 faces of 16 crystals), and five elements' mean surface energies within 21% of measurement; compounds' are untested."}, "notes": ["The surface stress is rough: in our test on one face of a metal, it went from 0.8 to 1.9 N/m with the mesh and the thickness.", "The cut breaks 7.5 Hg–Se (2.66 Å) bonds per nm², for the two new faces together.", "The slab is bare and stoichiometric. A learned potential (PET-OMat) chose its cut and starting positions, from which r²SCAN+rVV10 relaxed it. A reconstruction may have been missed, and no other thickness was tried.", "The values leave out spin–orbit coupling.", "The remaining notes are on the crystal's structure and ground state.", "A real form can lie above another if it is made at high pressure or temperature. DFT can also misrank two forms, as r²SCAN puts rutile above anatase, and hcp Co above bcc."], "caution": "Some of these results are doubtful; see the notes after them.", "values": {"surface_energy_J_per_m2": 0.3, "work_function_eV": null, "tensile_surface_stress_averaged_over_directions_N_per_m": 0.4, "outer_atoms_move_out_from_slab_middle_A": {"Hg": -0.62, "Se": 0.22}}, "structure": {"cell": {"a": 6.144}, "sites": [["Hg", "4a", 0, 0, 0], ["Se", "4c", 0.25, 0.25, 0.25]], "relaxed_in": "r²SCAN+rVV10", "starting_structure": "a measured one from the Crystallography Open Database", "slab": {"atoms": 14, "thickness_A": 15.2, "surface_cell": {"a": 4.34, "b": 6.14, "gamma": 90.0}}}, "ground_state": {"method": "r²SCAN+rVV10", "program": "dft", "energy_above_hull_meV_per_atom": 24, "magnetic_order": "none"}, "notes_on_the_results": {"notes": ["The crystal has next to no gap, but the slab has one of 0.30 eV, and its Fermi level is taken at the middle of that. So its levels are unreliable, and aren't given as values.", "The atoms of so soft a crystal can stay where the learned potential left them, with forces under the limit, so the outer atoms' moves are unsure.", "The remaining notes are on the crystal's structure and ground state.", "The crystal lies 24 meV per atom above another structure of this formula, one from the Materials Project in space group P3_221.", "The ground state's bands, in r²SCAN+rVV10, touch or overlap only slightly, and that functional can close a real gap."]}, "run_times": {"this_property": ["The learned potential PET-OMat, screening and relaxations of candidate slabs, 3 runs (at most 112 atoms): from 20 s (1 face) to 58 s (7 faces) on 16 vCPUs (Intel Xeon), summing to 1.8 min.", "r²SCAN+rVV10 relaxation in a fixed cell, 3 runs (cell with vacuum): from 22 s (8 atoms, 81 k-points, 3 steps) to 4.1 min (20 atoms, 36 k-points, 7 steps) on 16 vCPUs (AMD EPYC), summing to 6.5 min.", "r²SCAN+rVV10 single point, 2 runs (cell with vacuum): 40 s (14 atoms, 117 k-points) and 61 s (20 atoms, 81 k-points) on 16 vCPUs (AMD EPYC).", "r²SCAN+rVV10 single point, 4 runs: from 43 s (2 atoms, 3,211 k-points) to 71 s (2 atoms, 3,510 k-points) on 4 vCPUs (AMD EPYC), summing to 4.0 min.", "r²SCAN+rVV10 single point with band energies, 2 runs (cell with vacuum): 58 s (14 atoms, 117 k-points, bands at 26 k-points) and 3.6 min (20 atoms, 81 k-points, bands at 16 k-points) on 16 vCPUs.", "Together these used 4.1 vCPU-hours.", "These runs were for 3 cuts of its faces together."]}}